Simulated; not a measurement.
{"formula": "Cu3TaS4", "space_group": "P-43m", "property": "point defect", "of": {"defect": "Cu vacancy"}, "method": {"name": "HSE06 supercell at one k-point, with the atoms held where r²SCAN left them after a search in PBEsol, and corrected for its size", "program": "VASP 6.6.1, with our DFT code for the band gap and the permittivities, and pydefect 0.10.1 for the correction"}, "notes": ["Charges from +1 to −1 were calculated, in a supercell of 48 atoms whose images lie 9.5 Å apart. There, at one mean-value k-point, away from Γ, VASP relaxed five defect structures with PBEsol, and then, with r²SCAN, the best at each charge that the defect held. A relaxation stops, often at its first step in the second functional, once it is predicted to gain under 4 meV more in the first or 8 meV in the second, and that gain is counted. One that runs out of steps may have up to 50 meV left. The size correction (after Kumagai and Oba) uses a static permittivity of 6.1.", "The remaining notes are on the crystal's structure and ground state.", "r²SCAN puts Cu's and Ag's filled d levels too high, so such a compound's gap is typically 0.6 to 1.1 eV too narrow, and can close."], "caution": "Some of these results are doubtful; see the notes after them.", "values": {"host_band_gap_eV": 2.92, "stable_charges": [0, -1], "transition_levels": [{"charges": "0/-1", "above_valence_band_eV": null, "below_conduction_band_eV": null}]}, "structure": {"cell": {"a": 5.493}, "sites": [["Cu", "3c", 0, 0.5, 0.5], ["Ta", "1b", 0.5, 0.5, 0.5], ["S", "4e", 0.2576, 0.2576, 0.2576]], "relaxed_in": "r²SCAN", "starting_structure": "a calculated one from the Materials Project"}, "ground_state": {"method": "r²SCAN", "program": "our DFT code", "energy_above_hull_meV_per_atom": 0, "magnetic_order": "none"}, "notes_on_the_results": {"notes": ["VASP then ran HSE06 on three of the defect's structures and on the perfect cell, with the atoms held. Those are the states that were stable in r²SCAN or might become so, and the hybrid hasn't tested any other charge. The valence-band top is the perfect cell's highest level, moved by r²SCAN's step from its k-point to the true top, and the gap of 2.9 eV is HSE06's by our DFT code. These values leave out spin–orbit coupling, which narrows the ground state's gap by 0.05 eV.", "A carrier is widely spread in the hybrid. In so small a cell its exchange with itself and the size correction then make its level too deep, so that isn't settled. In our tests such acceptors came out 0.15 to 0.35 eV deeper than measured.", "As the Fermi level rises through the gap, the defect's charge goes from 0 to −1. (0/−1) isn't settled, and came out 0.40 eV above the valence-band top and 2.52 eV below the conduction-band bottom. No positive state was found to be stable in the gap (though the crossing (+1/0) lies only 0.07 eV inside the valence band).", "Counting from the valence-band top, the study from r²SCAN's energies, in the same gap, has (0/−1) at 0.21 eV.", "At a charge of −1, its 4 nearest S (at first 2.36 Å away) move about 0.05 Å outwards, and its 2 nearest Ta (at first 2.75 Å away) move about 0.1 Å inwards. At a charge of 0, with one unpaired electron, its 4 nearest S (at first 2.36 Å away) move about 0.05 Å outwards, and its 2 nearest Ta (at first 2.75 Å away) move about 0.1 Å inwards.", "At a charge of 0 a carrier has a wide orbital, which in so small a cell gains up to 0.13 eV too much by exchange with itself, so it may be bound that much less.", "HSE06 often makes so wide a gap too narrow, by a few tenths of an eV or, in the widest, by over 2 eV, so levels may lie further from one edge or both than is given, and one just inside the true gap may be missed."], "on_the_method": {"known_error": "This sort of defect wasn't checked systematically, but donors' levels deeper than 0.1 eV were 0.3 eV from measured ones on average, and anion vacancies' 0.5 eV."}}, "run_times": {"this_property": ["Our DFT code, r²SCAN single point (8 atoms, 54 k-points): 5 s on 4 vCPUs (AMD EPYC 9R45).", "Our DFT code, HSE06 single point with band energies (8 atoms, 54 k-points, bands at 4 k-points): 18 s on 16 vCPUs (AMD EPYC).", "Our DFT code, r²SCAN single point with band energies (8 atoms, 108 k-points, bands at 4 k-points): 3 s on 4 vCPUs (AMD EPYC).", "Our DFT code, r²SCAN DFPT Γ-point phonons, permittivity and Born charges with their ground state (8 atoms, 5×5×5 k-mesh, further k-points of its own for the field's response): 19 s on 16 vCPUs (AMD EPYC).", "pydefect, finite-size charge corrections, 8 runs: 2 to 3 s each on 4 vCPUs, summing to 17 s.", "Its runs, timed or not, include those on the perfect crystal, and the semilocal search for the defect's structures."]}}